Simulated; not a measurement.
{"title": "On ScF₃(100) at its fivefold site, one Sc atom takes 2 CH₃COO in exchange for the surface's halide", "sort": "ligand exchange", "process": "A model of a step in thermal atomic layer etching. Materials and reagents are varied systematically, so this pair needn't be a known or workable etch.", "surface": "ScF₃(100) at its fivefold site. The reacting atom is one of the top Sc atoms, chosen for its low coordination. It starts with 5 F as neighbours, of which no F is terminal.", "notation": "Each energy is that of its equation's right side less the left, so it's negative where energy is released. What isn't in square brackets is a gas.", "series": [{"series": "On fluorides and fluorinated surfaces, a metal atom takes 2 CH₃COO in exchange for the surface's halide", "what_changes": "the surface", "here": "ScF₃(100) at its fivefold site"}, {"series": "On ScF₃(100) at its fivefold site, one Sc atom takes 2 of an anionic ligand in exchange for the surface's halide", "what_changes": "the ligand", "here": "CH₃COO"}, {"series": "On ScF₃(100) at its fivefold site, one Sc atom takes one CH₃COO after another", "what_changes": "their number", "here": 2}], "method": {"slab": "The slab was cut from the crystal, at r²SCAN+rVV10's lattice, as a stoichiometric and nonpolar one whose ending the learned potential PET-MAD chose. Both its sides were relaxed in r²SCAN+rVV10 before its lowest atoms were held. For this record DFT relaxed all but the 35 held atoms of the slab's 120 (Sc₃₀F₉₀), in a periodic cell of 12.72 by 12.72 Å at 90° (1.62 nm²) that is 32.5 Å high.", "dft": "Plane-wave PAW DFT in our DFT code, with a cutoff of 570 eV (around which the plane waves fade out), the Γ point alone, Gaussian smearing of 0.02 eV and a dipole correction. Each gas is one molecule in a box, at the same cutoff. Structures were converged on r²SCAN+rVV10's own forces, to 0.03 eV/Å unless a doubt says otherwise, by our optimiser, in which a learned potential only chooses the next point. Each energy is then a single point with a search for lower electronic states, magnetic ones included. The values in HSE06-D3(BJ), rev-vdW-DF2, RPBE and ωB97M-V are such single points on r²SCAN+rVV10's structures, and not those methods' own minima or saddles. RPBE has no dispersion term, so can put a state that dispersion binds, as it does a large adsorbed molecule, far too high. The values on a finer k-mesh are single points on the same structures.", "search": "Each changed surface was searched with the potential PET-MAD-S 1.6, learned from r²SCAN without spin, with D3(BJ) added, in 144 to 528 relaxations from random starts, short hot dynamics, ligands placed anew and hops of anions. Only forms in which every ligand is whole and bonded to the reacting atom, and no other metal atom has moved by over 1.6 Å, were counted. Those counts include a deeper search, from new starts and with more moves of anions, for the surface with 2 CH₃COO on its Sc atom and 2 F fewer and the surface without its Sc atom and 3 F. The vacancy was also searched without the limit on moves. More starts were then made from these states' forms and their relatives' (with other ligands, or more or fewer, on this slab or a like one), and most were first relaxed and ranked with a second learned potential. Such a start led DFT to the given form of [the surface with 2 CH₃COO on its Sc atom and 2 F fewer], [the surface without its Sc atom and 3 F] and [the surface without its Sc atom and 3 F, with its other metal atoms free to change sites]. This record's counts and times leave out that ranking, and the starts that weren't kept. Molecules' shapes and spins were searched with the learned potential OrbMol-v2. DFT relaxed the lowest one or few of each, and its own lowest is given. A lower form may exist.", "crystal": "The bulk crystal is ScF₃ in the space group Pm-3m, relaxed in r²SCAN+rVV10, with a 5×5×5 mesh of k-points."}, "known_errors": ["This sort missed our check against the temperatures at which chlorosilanes and TiCl₄ begin to etch fluoride powders, which tests only an order. Over 17 cases, the energy of an atom's whole removal from one flat face in r²SCAN+rVV10 put 28 of 38 like pairs (74%) in the measured order, where the mark was 75% and chance gives 50%. Those cases rest on seven slabs, and no other ligand or sort of surface was tested.", "A search with twice the effort and another seed led DFT to a form of one of the changed surfaces over 0.1 eV lower in 11 of 46 repeated cases (by up to 1.33 eV). Those repeats were made without any deeper search. On halides, slabs with 1.5 to 2.1 times the atoms changed 12 cases' energies by 0.076 eV on average (2.1% of their mean size), and by at most 0.22. VASP, on the same structures and where it found the same total moments, changed 26 cases' energies by 0.035 eV on average (1.3% of their mean size), and by at most 0.18. A finer k-mesh changed 24 cases' energies by 0.007 eV on average (0.2% of their mean size), and by at most 0.08.", "With two or more ligands on the atom, one search alone can miss a far lower form. ", "Molecules and crystals passed our check of the changes between like cases, against measured or tabulated enthalpies, which include the vibrations that these energies lack. r²SCAN+rVV10's mean errors, with their shares of the enthalpies' mean size, were 0.17 eV (5%) for 19 sublimations of halides, 0.10 eV (9%) for 13 gaseous dimers and adducts, 0.31 eV (33%) for 9 gas reactions that each exchange two to four F for Cl (half of it from InF₃ alone) and 0.33 eV (35%) for 4 reactions that form gaseous acetylacetonates. In the first two groups its values mostly lie above the enthalpies. On r²SCAN+rVV10's structures the four shares were 4, 8, 50 and 52% in HSE06-D3(BJ); 11, 10, 39 and 46% in rev-vdW-DF2; 43, 42, 41 and 53% in RPBE; 4, 5, 35 and 24% in ωB97M-V.", "Energies are electronic ones, extrapolated to no smearing, with no zero-point, thermal or entropy terms and no spin–orbit coupling. They hold for this slab and coverage, and the slab's size wasn't varied for this case.", "These are differences between minima. No barrier was calculated, nor any decomposition of the ligands, and each gas is the one written molecule, though some would condense or form larger ones."], "doubts": ["Some of these results are doubtful; see the notes after them."], "values": [{"quantity": "energy to take up the last ligand from its acid", "definition": "[the surface with 1 CH₃COO on its Sc atom and 1 F fewer] + CH₃COOH → [the surface with 2 CH₃COO on its Sc atom and 2 F fewer] + HF", "eV": {"r²SCAN+rVV10": -0.32, "HSE06-D3(BJ)": -0.23, "rev-vdW-DF2": -0.14, "RPBE": 0.6, "r²SCAN+rVV10 on a finer k-mesh": -0.32}}, {"quantity": "energy for the atom to leave with its ligands", "definition": "[the surface with 2 CH₃COO on its Sc atom and 2 F fewer] → [the surface without its Sc atom and 3 F] + ScF(CH₃COO)₂", "eV": {"r²SCAN+rVV10": 5.57, "HSE06-D3(BJ)": 5.96, "rev-vdW-DF2": 5.13, "RPBE": 3.99, "ωB97M-V": 5.74, "r²SCAN+rVV10 on a finer k-mesh": 5.57}, "agreement": "The 4 methods with dispersion agree on the sign, and span 0.83 eV, or 15% of r²SCAN+rVV10's value. RPBE, without dispersion, has the same sign as r²SCAN+rVV10."}, {"quantity": "energy for the atom to leave as its plain halide", "definition": "[the starting surface] → [the surface without its Sc atom and 3 F] + ScF₃", "eV": {"r²SCAN+rVV10": 5.04, "HSE06-D3(BJ)": 5.53, "rev-vdW-DF2": 4.78, "RPBE": 4.57, "ωB97M-V": 5.09, "r²SCAN+rVV10 on a finer k-mesh": 5.05}, "agreement": "The 4 methods with dispersion agree on the sign, and span 0.75 eV, or 15% of r²SCAN+rVV10's value. RPBE, without dispersion, has the same sign as r²SCAN+rVV10."}, {"quantity": "energy of the whole removal from this site", "definition": "[the starting surface] + 2 CH₃COOH → [the surface without its Sc atom and 3 F] + ScF(CH₃COO)₂ + 2 HF", "eV": {"r²SCAN+rVV10": 4.41, "HSE06-D3(BJ)": 4.9, "rev-vdW-DF2": 4.29, "RPBE": 4.35, "ωB97M-V": 4.47, "r²SCAN+rVV10 on a finer k-mesh": 4.42}, "agreement": "The 4 methods with dispersion agree on the sign, and span 0.61 eV, or 14% of r²SCAN+rVV10's value. RPBE, without dispersion, has the same sign as r²SCAN+rVV10."}, {"quantity": "energy of the vacancy's healing", "definition": "[the surface without its Sc atom and 3 F] → [the surface without its Sc atom and 3 F, with its other metal atoms free to change sites]", "eV": {"r²SCAN+rVV10": -0.47, "HSE06-D3(BJ)": -0.46, "rev-vdW-DF2": -0.44, "ωB97M-V": -0.5, "r²SCAN+rVV10 on a finer k-mesh": -0.47}}, {"quantity": "energy of the whole removal from the bulk crystal", "definition": "[one Sc atom's share of the bulk crystal] + 2 CH₃COOH → ScF(CH₃COO)₂ + 2 HF", "eV": {"r²SCAN+rVV10": 3.13, "HSE06-D3(BJ)": 3.07, "rev-vdW-DF2": 2.78, "RPBE": 2.25, "ωB97M-V": 3.16}, "agreement": "The 4 methods with dispersion agree on the sign, and span 0.38 eV, or 12% of r²SCAN+rVV10's value. RPBE, without dispersion, has the same sign as r²SCAN+rVV10."}], "notes": ["In the search for the surface with 2 CH₃COO on its Sc atom and 2 F fewer, the learned potential met a form 0.49 eV below the given one, in which a ligand was no longer bonded to the reacting atom, and which DFT didn't calculate. That form was passed over, so the state may be metastable.", "The energies of leaving and removal are to the vacancy at the atom's own site. Adding the energy of healing gives them once its neighbours have moved. The healed form includes a wider rearrangement of the slab."], "states": {"about": "All of these are r²SCAN+rVV10's, unless a key names another method. An atom's number is its place in the cell, and a bonded neighbour is any atom within about 1.3 times the sum of the covalent radii. A slab's gap and edges are those of the whole thin slab at its k-points, surface states and underside included, so they aren't the material's own. Where a molecule has no bound empty level, its LUMO is a state of its box. The dipole is the whole cell's, and is positive where its positive end is on top. Numbers differ from state to state. Positions are those of the reacting atom, its ligands and their bonded neighbours, or of the atoms around a vacancy, with the vacuum along +z.", "each": [{"state": "the starting surface", "formula": "Sc₃₀F₉₀", "bonded_neighbours_Å": {"Sc23": "F70 1.92, F97 1.98, F98 1.99, F99 1.99, F92 1.99"}, "bonds_that_tie_it_to_the_surface_Å": {"Sc23": [1.92, 1.98, 1.99, 1.99, 1.99]}, "bader_charges_e": {"Sc23": 2.27}, "gap_eV": {"r²SCAN+rVV10": 5.96, "HSE06-D3(BJ)": 7.66}, "band_edges_from_the_vacuum_eV": {"r²SCAN+rVV10": {"highest_filled": -10.08, "lowest_empty": -4.12}, "HSE06-D3(BJ)": {"highest_filled": -11.18, "lowest_empty": -3.52}}, "dipole_e_Å": 0.01, "positions_Å": "Sc23 8.91 1.27 15.91; F70 8.82 1.41 13.99; F92 10.78 0.63 16.08; F97 9.55 3.12 16.28; F98 7.06 1.87 16.30; F99 8.31 -0.61 16.11"}, {"state": "the surface with 1 CH₃COO on its Sc atom and 1 F fewer", "formula": "Sc₃₀C₂H₃O₂F₈₉", "other_starts_relaxed_by_dft_lie_higher_by_eV": [0.04, 0.14], "bonded_neighbours_Å": {"Sc23": "F70 2.01, F97 2.01, F99 2.02, F98 2.03, F92 2.07, O123 2.06"}, "bonds_that_tie_it_to_the_surface_Å": {"Sc23": [2.01, 2.01, 2.02, 2.03, 2.07]}, "ligands'_bonds_to_metal_atoms_Å": ["CH₃COO: O120–Sc30 2.03, O123–Sc23 2.06"], "rise_from_its_starting_place_Å": 0.06, "bader_charges_e": {"Sc23": 2.27, "O120": -1.27, "O123": -1.28, "sum over the ligands": -0.67}, "gap_eV": {"r²SCAN+rVV10": 4.93, "HSE06-D3(BJ)": 6.5}, "dipole_e_Å": 0.67}, {"state": "the surface with 2 CH₃COO on its Sc atom and 2 F fewer", "formula": "Sc₃₀C₄H₆O₄F₈₈", "other_starts_relaxed_by_dft_lie_higher_by_eV": [0.09, 0.09, 0.48, 0.56], "bonded_neighbours_Å": {"Sc23": "F70 2.01, F92 2.02, F97 2.02, F98 2.05, O119 2.08, O129 2.10"}, "bonds_that_tie_it_to_the_surface_Å": {"Sc23": [2.01, 2.02, 2.02, 2.05]}, "ligands'_bonds_to_metal_atoms_Å": ["CH₃COO: O119–Sc23 2.08, O122–Sc24 2.03", "CH₃COO: O126–Sc22 2.09, O129–Sc23 2.10"], "rise_from_its_starting_place_Å": 0.07, "bader_charges_e": {"Sc23": 2.26, "O119": -1.29, "O122": -1.28, "O126": -1.26, "O129": -1.3, "sum over the ligands": -1.39}, "gap_eV": {"r²SCAN+rVV10": 4.99, "HSE06-D3(BJ)": 6.58}, "band_edges_from_the_vacuum_eV": {"r²SCAN+rVV10": {"highest_filled": -7.93, "lowest_empty": -2.94}, "HSE06-D3(BJ)": {"highest_filled": -8.87, "lowest_empty": -2.29}}, "dipole_e_Å": 1.07, "positions_Å": "Sc22 10.41 5.59 16.07; Sc23 8.89 1.07 15.97; Sc24 7.65 -2.58 16.12; F70 8.88 1.54 14.02; F92 10.82 0.53 15.80; F97 6.97 1.70 16.12; F98 8.23 -0.79 15.41; O119 8.91 0.19 17.85; C120 8.85 -0.93 18.43; C121 9.59 -1.10 19.72; O122 8.19 -1.91 17.97; H123 9.47 -2.10 20.12; H124 10.64 -0.87 19.53; H125 9.23 -0.36 20.44; O126 9.83 4.77 17.90; C127 9.34 3.61 17.84; C128 8.64 3.04 19.03; O129 9.42 2.94 16.75; H130 8.67 3.75 19.85; H131 7.61 2.80 18.77; H132 9.13 2.11 19.31"}, {"state": "CH₃COOH", "formula": "C₂H₄O₂", "bonded_neighbours_Å": {"H1": "O2 0.97"}, "bader_charges_e": {"H1": 0.59, "O5": -1.23}}, {"state": "HF", "formula": "HF", "bonded_neighbours_Å": {"H1": "F2 0.92"}, "bader_charges_e": {"H1": 0.72, "F2": -0.72}}, {"state": "the surface without its Sc atom and 3 F", "formula": "Sc₂₉F₈₇", "other_starts_relaxed_by_dft_lie_higher_by_eV": [0.4, 0.5, 0.62, 0.79], "bonded_neighbours_Å": {"Sc13": "F39 1.91, F69 2.00, F68 2.00, F70 2.00, F61 2.01", "Sc25": "F100 1.99, F109 2.03, F77 2.04, F90 2.04, F99 2.08, F101 2.21", "Sc23": "F97 2.00, F108 2.01, F95 2.02, F71 2.03, F92 2.11, F96 2.16", "Sc24": "F74 1.98, F98 2.00, F94 2.00, F108 2.13, F97 2.13, F99 2.14", "Sc28": "F86 2.00, F105 2.01, F106 2.03, F89 2.04, F109 2.11, F100 2.14", "F95": "Sc23 2.02, Sc22 2.11", "F90": "Sc25 2.04, Sc29 2.09"}, "gap_eV": {"r²SCAN+rVV10": 5.6, "HSE06-D3(BJ)": 7.32}, "dipole_e_Å": 0.18, "positions_Å": "Sc13 8.92 1.25 11.89; Sc23 7.74 -3.77 15.88; Sc24 6.18 -6.68 15.83; Sc25 3.96 2.60 15.89; Sc28 1.01 4.07 15.81; F90 2.55 1.25 15.30; F95 9.05 -5.18 15.27"}, {"state": "ScF(CH₃COO)₂", "formula": "ScC₄H₆O₄F", "bonded_neighbours_Å": {"Sc1": "F2 1.83, O6 2.12, O10 2.12, O3 2.12, O13 2.12, C4 2.46, C11 2.46"}, "bader_charges_e": {"Sc1": 2.12, "F2": -0.71, "O3": -1.25, "O6": -1.25, "O10": -1.25, "O13": -1.25}, "homo_lumo_gap_eV": {"r²SCAN+rVV10": 5.75, "HSE06-D3(BJ)": 7.29}, "positions_Å": "Sc1 10.28 7.51 9.38; F2 11.76 6.89 8.50; O3 8.47 6.68 8.65; C4 8.23 7.78 8.05; C5 7.01 7.93 7.20; O6 9.05 8.75 8.18; H7 6.68 8.97 7.19; H8 6.23 7.26 7.53; H9 7.29 7.65 6.18; O10 10.16 6.83 11.38; C11 10.53 7.99 11.78; C12 10.74 8.26 13.23; O13 10.74 8.90 10.91; H14 10.09 7.63 13.83; H15 11.78 8.00 13.47; H16 10.60 9.31 13.44"}, {"state": "ScF₃", "formula": "ScF₃", "bonded_neighbours_Å": {"Sc1": "F3 1.84, F4 1.84, F2 1.84"}, "bader_charges_e": {"Sc1": 2.16, "F4": -0.72}}, {"state": "the surface without its Sc atom and 3 F, with its other metal atoms free to change sites", "formula": "Sc₂₉F₈₇", "other_starts_relaxed_by_dft_lie_higher_by_eV": [0.77, 0.79, 0.99, 1.0, 1.0, 1.1, 1.26], "bonded_neighbours_Å": {"Sc29": "F69 1.92, F96 1.96, F97 2.02, F91 2.02, F95 2.12", "F95": "Sc22 2.11, Sc29 2.12", "F69": "Sc29 1.92, Sc13 2.10", "F97": "Sc29 2.02, Sc23 2.17", "F96": "Sc29 1.96, Sc25 2.12", "F91": "Sc29 2.02, Sc26 2.12", "Sc26": "F81 1.95, F103 2.03, F104 2.04, F98 2.08, F109 2.09, F91 2.12", "Sc21": "F63 1.96, F105 2.04, F93 2.07, F107 2.10, F108 2.10, F92 2.10"}, "gap_eV": {"r²SCAN+rVV10": 5.53, "HSE06-D3(BJ)": 7.13}, "dipole_e_Å": 1.14}]}, "notes_on_the_results": {"doubts": ["In the surface without its Sc atom and 3 F, 3 atoms that lay over 6 Å from the site have moved by over 0.9 Å, so its energy includes a wider rearrangement, and may depend on the cell.", "Against the bulk crystal the vacancy costs 1.28 eV in r²SCAN+rVV10 but 1.83 in HSE06-D3(BJ), so its form may be peculiar to the former."]}, "run_times": ["r²SCAN+rVV10 relaxation in our DFT code, with the learned potential PET-MAD choosing the steps, 23 runs (116 to 132 atoms): 44 to 557 s each on 16 vCPUs (AMD EPYC, AMD EPYC 9755, Intel Xeon).", "r²SCAN+rVV10 single point in our DFT code, with a search for lower electronic states, 28 runs (116 to 132 atoms): 87 to 821 s each on 16 vCPUs (AMD EPYC, AMD EPYC 9755, Intel Xeon).", "search for low forms with the learned potential PET-MAD and D3(BJ), 5 runs (116 to 132 atoms): 1,313 to 3,550 s each on 16 vCPUs (AMD EPYC, Intel Xeon).", "search for low forms with the learned potential PET-MAD and D3(BJ), 3 runs (116 to 120 atoms): 1,536 to 3,007 s each on 32 vCPUs (AMD EPYC).", "rev-vdW-DF2 single point in our DFT code, with a search for lower electronic states, 5 runs (116 to 132 atoms): 55 to 150 s each on 16 vCPUs (AMD EPYC, AMD EPYC 9755).", "RPBE single point in our DFT code, with a search for lower electronic states, 5 runs (116 to 132 atoms): 38 to 116 s each on 16 vCPUs (AMD EPYC, AMD EPYC 9755).", "HSE06-D3(BJ) single point in our DFT code, with a search for lower electronic states, 4 runs (116 to 132 atoms): 18 to 24 s each on one H100.", "ωB97M-V single point in our DFT code, with a search for lower electronic states (120 atoms): 54 s on one H200.", "HSE06-D3(BJ) single point in our DFT code, with a search for lower electronic states (126 atoms): 758 s on 16 vCPUs (AMD EPYC 9755).", "a run of our DFT code that needed more memory (126 atoms): 1,243 s on 16 vCPUs (AMD EPYC 9755).", "ωB97M-V single point in our DFT code, with a search for lower electronic states (126 atoms): 1,179 s on 32 vCPUs (AMD EPYC).", "ωB97M-V single point in our DFT code, with a search for lower electronic states, 3 runs (116 to 132 atoms): 52 to 69 s each on one H100.", "search for a molecule's low forms with the learned potential OrbMol-v2, 4 runs (2 to 16 atoms): 13 to 55 s each on 8 vCPUs (AMD EPYC, Intel Xeon).", "r²SCAN+rVV10 relaxation of a molecule in our DFT code, with the learned potential OrbMol-v2 choosing the steps, 4 runs (2 to 16 atoms): 12 to 39 s each on 16 vCPUs (AMD EPYC).", "r²SCAN+rVV10 single point of a molecule in our DFT code, with a search for lower electronic states, 6 runs (2 to 8 atoms): 27 to 101 s each on 8 vCPUs (AMD EPYC, Intel Xeon).", "rev-vdW-DF2 single point of a molecule in our DFT code, with a search for lower electronic states, 3 runs (2 to 8 atoms): 18 to 25 s each on 8 vCPUs (AMD EPYC).", "RPBE single point of a molecule in our DFT code, with a search for lower electronic states, 3 runs (2 to 8 atoms): 9 to 12 s each on 8 vCPUs (AMD EPYC).", "HSE06-D3(BJ) single point of a molecule in our DFT code, with a search for lower electronic states, 3 runs (2 to 8 atoms): 19 to 28 s each on 8 vCPUs (AMD EPYC).", "ωB97M-V single point of a molecule in our DFT code, with a search for lower electronic states, 3 runs (2 to 8 atoms): 60 to 117 s each on 8 vCPUs (AMD EPYC).", "r²SCAN+rVV10 single point of a molecule in our DFT code, with a search for lower electronic states, 2 runs (16 atoms): 54 to 76 s each on 16 vCPUs (AMD EPYC, Intel Xeon).", "rev-vdW-DF2 single point of a molecule in our DFT code, with a search for lower electronic states (16 atoms): 31 s on 16 vCPUs (AMD EPYC).", "RPBE single point of a molecule in our DFT code, with a search for lower electronic states (16 atoms): 49 s on 16 vCPUs (Intel Xeon).", "HSE06-D3(BJ) single point of a molecule in our DFT code, with a search for lower electronic states (16 atoms): 49 s on 16 vCPUs (AMD EPYC).", "ωB97M-V single point of a molecule in our DFT code, with a search for lower electronic states (16 atoms): 172 s on 16 vCPUs (AMD EPYC).", "r²SCAN+rVV10 single point of the bulk crystal in our DFT code, with a search for lower electronic states (4 atoms): 5 s on 16 vCPUs (AMD EPYC).", "rev-vdW-DF2 single point of the bulk crystal in our DFT code, with a search for lower electronic states (4 atoms): 4 s on 16 vCPUs (AMD EPYC).", "RPBE single point of the bulk crystal in our DFT code, with a search for lower electronic states (4 atoms): 5 s on 16 vCPUs (AMD EPYC).", "HSE06-D3(BJ) single point of the bulk crystal in our DFT code, with a search for lower electronic states (4 atoms): 13 s on one H200.", "ωB97M-V single point of the bulk crystal in our DFT code, with a search for lower electronic states (4 atoms): 16 s on one H200."]}